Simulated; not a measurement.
{"formula": "CaCrO4", "space_group": "Cmcm", "property": "band gap", "method": {"name": "HSE06, without phonons or spin–orbit coupling, but for the values that name the coupling", "program": "dft", "known_error": "We have no test on chromates, and in our tests on 35 oxides of other early transition metals with wide gaps, HSE06 lay 1.0 eV above the measured edge of absorption on average."}, "notes": ["The chromate ion also absorbs light below this gap, by an excitation within the ion, so the gap is no edge of absorption.", "Coordinates of k are in the reciprocal axes of the conventional cell."], "structure": {"cell": {"a": 5.674, "b": 8.735, "c": 7.357}, "sites": [["Ca", "4a", 0, 0, 0], ["Cr", "4c", 0, 0.3657, 0.25], ["O", "8f", 0, 0.2611, 0.0689], ["O", "8g", 0.2416, 0.474, 0.25]], "relaxed_in": "r²SCAN", "starting_structure": "a guess, made by putting other elements into another crystal's structure, and relaxing or resizing it with learned potentials"}, "values": {"band_gap_eV": 4.18, "gap_type": "direct", "valence_top_at": "Γ", "conduction_bottom_at": "Γ", "least_direct_gap_eV": 4.18, "band_gap_with_spin_orbit_eV": 4.18}, "ground_state": {"method": "r²SCAN", "program": "dft", "energy_above_hull_meV_per_atom": 41, "band_gap_eV": 3.04, "magnetic_order": "none"}, "notes_on_the_results": {"notes": ["The valence bands are as high at a point near k = (0, 0, 0.35), to within 0.01 eV.", "Spin–orbit coupling doesn't change the gap in r²SCAN on this structure, and so is taken not to change HSE06's.", "The remaining notes are on the crystal's structure and ground state.", "The crystal lies 41 meV per atom above another structure of this formula, a measured one (COD 1010939) in space group I4_1/amd."]}, "run_times": {"this_property": ["HSE06 single point with band energies (12 atoms, 32 k-points, bands at 3 k-points): 14 s on 16 vCPUs (AMD EPYC).", "r²SCAN+SOC single point with band energies (12 atoms, 48 k-points, with a search for the band edges over many further k-points): 11 s on 16 vCPUs (AMD EPYC).", "Together these used 6.7 vCPU-minutes.", "Of these, the runs added for a study of the band edges with spin–orbit coupling (methods run: r²SCAN+SOC) used 2.9 vCPU-minutes.", "A calculation may also rest on runs that weren't added for it."]}}